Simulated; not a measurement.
{"formula": "Fe3V2P6O24Te", "space_group": "P1", "property": "Bader charges", "method": {"name": "r²SCAN+U (U = 2.5 eV on Fe and 1 eV on V), with Bader's analysis of the density", "program": "our DFT code", "known_error": "In our tests on over 100 crystals, our DFT code's and VASP's mean charges of an element differed by 0.01 e in the median, and by about 0.3 e at most, in perchlorates, where our DFT code's match a calculation with all the electrons."}, "notes": ["Sites are numbered by element in the order of the structure's list, and are given only where an element's atoms differ by 0.05 e or more.", "A Bader charge is not an oxidation state: in a salt it's usually smaller, and in an alloy it also counts how the atoms share the space.", "Our own script averages the atoms' charges, and gives any maximum of the density on a bond between two like atoms of a non-metal or metalloid to those atoms.", "The values leave out spin–orbit coupling.", "The remaining notes are on the crystal's structure and ground state.", "In our tests on oxides, the gap in r²SCAN with a U missed measured ones by 0.5 eV on average, and was about as often too wide as too narrow.", "r²SCAN+U can choose the wrong magnetic order, or give one to a crystal that really has none.", "With a U, an order of the d orbitals can distort a crystal far more than it really does."], "caution": "The crystal's structure or ground state is in some doubt; see the notes after the results.", "structure": {"cell": {"a": 8.344, "b": 8.354, "c": 8.39, "alpha": 62.43, "beta": 62.47, "gamma": 62.59}, "sites": [["Fe", "1a", 0, 0, 0], ["Fe", "1a", 0.2081, 0.2082, 0.2054], ["Fe", "1a", 0.507, 0.5088, 0.5078], ["V", "1a", 0.3565, 0.3575, 0.3556], ["V", "1a", 0.857, 0.8583, 0.8544], ["P", "1a", 0.1086, 0.8036, 0.3995], ["P", "1a", 0.3005, 0.6074, 0.9238], ["P", "1a", 0.3994, 0.1102, 0.8009], ["P", "1a", 0.6066, 0.9247, 0.2982], ["P", "1a", 0.802, 0.4001, 0.1076], ["P", "1a", 0.9243, 0.3019, 0.6054], ["O", "1a", 0.0475, 0.8367, 0.2403], ["O", "1a", 0.1059, 0.7604, 0.917], ["O", "1a", 0.1208, 0.2773, 0.4489], ["O", "1a", 0.1682, 0.9646, 0.3663], ["O", "1a", 0.241, 0.0476, 0.8321], ["O", "1a", 0.2638, 0.6071, 0.4276], ["O", "1a", 0.2743, 0.4491, 0.1172], ["O", "1a", 0.364, 0.1695, 0.9619], ["O", "1a", 0.3824, 0.5359, 0.7568], ["O", "1a", 0.427, 0.2669, 0.6057], ["O", "1a", 0.435, 0.6833, 0.9253], ["O", "1a", 0.45, 0.1198, 0.2717], ["O", "1a", 0.5336, 0.7587, 0.375], ["O", "1a", 0.6005, 0.9448, 0.7879], ["O", "1a", 0.6045, 0.4263, 0.2631], ["O", "1a", 0.6814, 0.9228, 0.4347], ["O", "1a", 0.7597, 0.3812, 0.5305], ["O", "1a", 0.7614, 0.9183, 0.1047], ["O", "1a", 0.7897, 0.6016, 0.9427], ["O", "1a", 0.8351, 0.242, 0.0446], ["O", "1a", 0.9179, 0.1064, 0.7575], ["O", "1a", 0.922, 0.4368, 0.6823], ["O", "1a", 0.9419, 0.7911, 0.5993], ["O", "1a", 0.9619, 0.3647, 0.1694], ["Te", "1a", 0.7017, 0.7045, 0.7027]], "relaxed_in": "r²SCAN+U (U = 2.5 eV on Fe and 1 eV on V)", "starting_structure": "a calculated one from the Materials Project"}, "values": {"mean_charges_e": {"Fe": 2.05, "V": 1.87, "P": 3.89, "O": -1.49, "Te": 2.55}, "charges_of_unlike_sites_e": {"V1": 1.96, "V2": 1.78, "O1": -1.5, "O2": -1.51, "O3": -1.48, "O4": -1.5, "O5": -1.51, "O6": -1.5, "O7": -1.49, "O8": -1.5, "O9": -1.51, "O10": -1.51, "O11": -1.48, "O12": -1.49, "O13": -1.51, "O14": -1.45, "O15": -1.5, "O16": -1.48, "O17": -1.51, "O18": -1.51, "O19": -1.45, "O20": -1.5, "O21": -1.5, "O22": -1.48, "O23": -1.45, "O24": -1.5}, "mean_basin_volumes_Å3": {"Fe": 7.6, "V": 10.2, "P": 2.8, "O": 14.9, "Te": 14.6}}, "ground_state": {"method": "r²SCAN+U", "program": "our DFT code", "energy_above_hull_meV_per_atom": 77, "magnetic_order": "antiferromagnetic", "kind_of_order_is_decided_in_this_method": false}, "notes_on_the_results": {"notes": ["The remaining notes are on the crystal's structure and ground state.", "The crystal's structure is within 0.1 Å of space group R3.", "The crystal's relaxation began in space group R3 with 36 atoms in the primitive cell, and didn't keep that symmetry.", "The magnetic order is undecided, since the lowest states are too close to rank with confidence.", "The ground state's band edges weren't searched for again with spin–orbit coupling, so its gap with that may be too wide."]}, "run_times": {"this_property": ["Our DFT code, r²SCAN+U single point with Bader charges (72 atoms, 108 k-points, spin-polarised): 8.2 min on 32 vCPUs (AMD EPYC)."]}}